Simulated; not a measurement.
{"property": "how strain changes a hop's barrier", "host": "α-quartz", "formula": "SiO2", "defect": "an interstitial S", "symbol": "S_i", "method": "Plane-wave PAW DFT, in a supercell of 144 sites with one k-point away from Γ, Gaussian smearing of 0.01 eV and no symmetry, at 0 K and without vibrations, dispersion or spin–orbit coupling. The starts are the lowest form and the highest saddle of the lowest path for long-range travel that a search with elastic bands had found in r²SCAN, without strain and with an older build. r²SCAN relaxed the atoms to 0.005 eV/Å without strain, and to 0.01 at each strain of the series. The saddle, to twice those forces, came from a minimum-mode search that tested its curvature and order once but not its ends, and was mostly followed by relaxations across that mode and our own Newton steps along it. HSE06 and PBEsol each moved the atoms again, without strain. Each method has its own lattice and elastic constants, and its cutoff's middle is 570 eV in r²SCAN, 510 eV in HSE06 and 510 eV in PBEsol. Each relaxed cell was searched for lower electronic states. A strained one starts from the unstrained structure and magnetic order, so another form may come lower under strain. Dipoles come from the stress less the perfect supercell's, averaged over the defect's own symmetry.", "known_error": "This kind missed its check against measurements. The main methods missed five measured migration volumes, all small, by 93% of their mean size on average. Only one was in a host with a gap, germanium, where r²SCAN has the right sign but over twice the size. No saddle's anisotropy was checked. A migration volume can depend on the supercell's size, mostly in oxides and Ge. In r²SCAN a larger supercell changed 13 of 77 migration volumes by over 10% and 0.5 Å³, with a median of 19% among those. Ten of them were among the 32 in oxides, and two among the five in Ge.", "definitions": "Strain and stress are positive in tension. The conventional cell's a lies along x and its b in the plane of x and y, and tensors are listed as xx, yy, zz, yz, xz and xy. The elastic dipole is minus the formation energy's slope in the strain, with the atoms' chemical potentials fixed. The relaxation volume is that energy's slope in the pressure, where 1 Å³ is 6.24 meV/GPa. It's the crystal's change of volume at a fixed number of sites. An atom's listed neighbours are only its nearest, and may leave out bonds that are over about a tenth longer. The barrier is the saddle's energy over the lowest form's, which needn't lie beside it, and leaves out the defect's formation. The migration dipole is the saddle's less the mean over the lowest form's orientations, and a positive migration volume means that pressure raises the barrier. Under biaxial strain the crystal is a film on the named plane with a free face, and under uniaxial stress a bar along the named direction with free sides, both by linear elasticity. Slopes are for the printed orientation under each equivalent plane or direction. The series takes at each sign the one that lowers the energy most, as if the defect could turn, and does so for the form and the saddle separately, so it gives the easiest copy of this hop, which needn't be enough for long-range travel. The barrier's slopes hold only while a strain splits the lowest form's orientations by less than kT.", "notes": ["In this host relaxation volumes, and the slopes that follow from them, can depend on the supercell's size. In r²SCAN a larger supercell changed 5 of 14 tested states' relaxation volumes in this host by 12 to 26%.", "Another path's top lay within 0.15 eV of this saddle, and could come lower under strain.", "This charge needn't be the stable one at a given Fermi level.", "Without strain, one such path runs only along one line, or any equivalent one, and the search found none as low that spreads further."], "host_crystal": {"space_group": "P3_221", "a_b_c_Å": {"r²SCAN": [4.919, 4.919, 5.416], "HSE06": [4.982, 4.982, 5.467], "PBEsol": [4.949, 4.949, 5.441]}, "volume_per_atom_Å3": {"r²SCAN": 12.61, "HSE06": 13.06, "PBEsol": 12.82}, "bulk_modulus_GPa": {"r²SCAN": 38, "HSE06": 32, "PBEsol": 31}, "elastic_constants_in_r²SCAN_GPa": {"C11": 86, "C12": 9, "C13": 12, "C14": 18, "C24": -18, "C33": 106, "C44": 59, "C56": 18, "C66": 39}, "band_gap_eV": {"r²SCAN": 6.61, "HSE06": 7.7, "PBEsol": 5.73}, "gap_under_pressure_meV_per_GPa": {"r²SCAN": 93.1, "HSE06": 105.0, "PBEsol": 78.1}}, "lowest_form": {"charge": 0, "net_spin_μB": 0, "structure_in_r²SCAN": {"point_group_within_0.1_Å": "1", "in_words": "One S lies between the sites, with 1 O at 1.69 Å and 1 Si at 2.07 Å. One O lies between the sites, with 2 Si at 1.61 Å. One O lies between the sites, with 1 Si at 1.63 Å and 1 S at 1.69 Å. A site of O, which in the perfect crystal has 2 neighbours at a mean 1.61 Å, is empty, with 1 Si at 1.44 Å and 1 Si at 1.84 Å from its middle. A site of O, which in the perfect crystal has 2 neighbours at a mean 1.61 Å, is empty, with 2 Si at 2.00 to 2.08 Å from its middle. The host's other largest moves are O by 0.48 Å, Si by 0.47 Å, O by 0.44 Å and Si by 0.42 Å.", "nearest_atoms_Å": ["O -0.48 -0.89 1.86", "O -0.15 0.83 -1.75", "S 0.64 0.07 -0.47", "Si -1.14 -0.25 0.53", "Si 0.39 -2.21 2.19", "Si 0.47 2.33 -1.89", "O -0.49 2.91 -3.03", "O -0.48 -2.89 3.37"]}, "Bader_charges_and_volumes_in_r²SCAN": "S -0.21 e and 22.9 Å³; O -1.68 e and 15.4 Å³; O -1.39 e and 14.0 Å³; the perfect host's O -1.68 e and 17.6 Å³; the perfect host's Si +3.37 e and 2.7 Å³", "elastic_dipole_eV": {"r²SCAN": [5.3, 11.1, 11.6, -8.4, 0.3, 0.5], "HSE06": [3.4, 11.0, 10.6, -8.4, 0.6, 1.0], "PBEsol": [3.6, 9.5, 9.8, -7.7, 0.6, 0.3]}, "relaxation_volume_Å3": {"r²SCAN": 38.4, "HSE06": 41.1, "PBEsol": 38.5}}, "saddle": {"charge": 0, "net_spin_μB": 0, "structure_in_r²SCAN": {"point_group_within_0.1_Å": "1", "in_words": "One S lies between the sites, with 1 O at 1.89 Å. One O has 2 Si at 1.67 to 1.69 Å and 1 S at 1.89 Å, and lies 0.50 Å from a site of O, which in the perfect crystal has 2 neighbours at a mean 1.61 Å. The host's other largest moves are O by 0.58 Å, O by 0.38 Å and O by 0.34 Å.", "nearest_atoms_Å": ["O -0.28 -0.79 0.44", "S 0.28 0.79 -0.44", "Si 1.02 -1.11 1.44", "Si -1.69 -0.83 -0.50", "O -2.64 -1.52 0.62", "O 0.02 3.42 0.66", "O -2.53 0.45 -1.00"]}, "Bader_charges_and_volumes_in_r²SCAN": "S -0.20 e and 22.9 Å³; O -1.52 e and 13.4 Å³", "elastic_dipole_eV": {"r²SCAN": [8.8, 6.7, 7.2, -0.5, -1.0, 1.9], "HSE06": [7.2, 5.3, 6.2, -0.7, -1.4, 1.0], "PBEsol": [6.5, 5.1, 5.5, 0.3, -0.1, 1.1]}, "relaxation_volume_Å3": {"r²SCAN": 31.8, "HSE06": 31.3, "PBEsol": 29.7}}, "hop": {"largest_moves_between_its_ends": "S by (0.5, 1.5, -1.8) Å and O by (-0.7, 0.5, 0.0) Å", "barrier_eV": {"r²SCAN": 0.93, "HSE06": 0.98, "PBEsol": 0.77}, "migration_dipole_eV": {"r²SCAN": [0.6, -1.5, -4.5, -0.5, -1.0, 1.9], "HSE06": [0.0, -1.9, -4.5, -0.7, -1.4, 1.0], "PBEsol": [0.0, -1.5, -4.2, 0.3, -0.1, 1.1]}, "migration_volume_Å3": {"r²SCAN": -6.6, "HSE06": -9.8, "PBEsol": -8.8}, "slopes_of_the_barrier": {"meV_per_%_of_biaxial_strain": {"(0 0 1)": {"r²SCAN": -1, "HSE06": 12, "PBEsol": 8}}, "meV_per_%_of_strain_under_uniaxial_stress": {"[1 0 0]": {"r²SCAN": -14, "HSE06": -7, "PBEsol": -4}, "[1 1 0]": {"r²SCAN": -15, "HSE06": -2, "PBEsol": -4}, "[0 1 0]": {"r²SCAN": 29, "HSE06": 26, "PBEsol": 18}}}, "classical_rates_with_an_assumed_prefactor_of_1e13_per_s": {"at_400_°C": {"log10_of_hops_per_s": {"r²SCAN": 6.0, "HSE06": 5.6, "PBEsol": 7.2}, "factor_at_1_GPa_of_pressure": {"r²SCAN": 2.0, "HSE06": 2.9, "PBEsol": 2.6}, "range_of_the_methods_in_decades": 1.6}}}, "agreement_of_the_methods": "Each of the defect's volumes and slopes has 3 methods. Of the 7 that aren't close to zero, they differ on the sign of 1 (the biaxial slope for the barrier on (0 0 1)), and their range is a median 38% of the largest size.", "series_in_r²SCAN": {"hydrostatic_pressure": {"volume_change_%": [-1.5, 0.0, 1.5], "pressure_GPa": [0.59, 0.0, -0.55], "lowest_form": {"change_in_formation_energy_meV": [140, 0, -133], "mean_distance_from_S_to_its_1_nearest_O_Å": [1.687, 1.686, 1.686]}, "saddle": {"change_in_formation_energy_meV": [116, 0, -111], "mean_distance_from_S_to_its_1_nearest_O_Å": [1.882, 1.886, 1.89]}, "barrier_eV": [0.905, 0.93, 0.953]}, "biaxial_strain_on_(0 0 1)": {"strain_%": [-2.0, -1.0, 0.0, 1.0, 2.0], "stress_GPa": [-2.01, -0.96, 0.0, 0.89, 1.7], "volume_change_per_unit_strain": 1.77, "lowest_form": {"change_in_formation_energy_meV": [289, 140, 0, -133, -260], "mean_distance_from_S_to_its_1_nearest_O_Å": [1.689, 1.688, 1.686, 1.685, 1.683]}, "saddle": {"change_in_formation_energy_meV": [293, 142, 0, -133, -258], "mean_distance_from_S_to_its_1_nearest_O_Å": [1.876, 1.879, 1.886, 1.893, 1.891]}, "barrier_eV": [0.934, 0.931, 0.93, 0.93, 0.933]}, "uniaxial_stress_along_[1 0 0]_unless_another_is_named": {"strain_%": [-1.0, 0.0, 1.0], "stress_GPa": [-0.77, 0.0, 0.77], "volume_change_per_unit_strain": 0.74, "lowest_form": {"direction": ["[1 0 0]", null, "[1 1 0]"], "change_in_formation_energy_meV": [58, 0, -66], "mean_distance_from_S_to_its_1_nearest_O_Å": [1.685, 1.686, 1.683]}, "saddle": {"direction": ["[0 1 0]", null, "[1 1 0]"], "change_in_formation_energy_meV": [28, 0, -70], "mean_distance_from_S_to_its_1_nearest_O_Å": [1.881, 1.886, 1.883]}, "barrier_eV": [0.9, 0.93, 0.926]}}, "run_times": ["r²SCAN relaxation and search for lower states of the perfect supercell, in the DFT code (144 atoms): 97 s on 8 vCPUs (AMD EPYC).", "r²SCAN relaxation and search for lower states, in the DFT code (145 atoms): 112 s on 8 vCPUs (AMD EPYC).", "r²SCAN relaxations and searches for lower states under strain of the perfect supercell, in the DFT code, 5 runs (144 atoms): 147 to 279 s each on 8 vCPUs (AMD EPYC).", "r²SCAN relaxations and searches for lower states under strain, in the DFT code (145 atoms): 2,069 s on 8 vCPUs (Intel Xeon).", "r²SCAN saddle search and search for lower states, in the DFT code (145 atoms): 391 s on 8 vCPUs (AMD EPYC).", "r²SCAN saddle searches and searches for lower states under strain, in the DFT code (145 atoms): 1,001 s on 8 vCPUs (AMD EPYC).", "HSE06 relaxation and search for lower states of the perfect supercell, in the DFT code (144 atoms): 24 s on one H200.", "HSE06 relaxation and search for lower states, in the DFT code (145 atoms): 22 s on one H200.", "HSE06 saddle search and search for lower states, in the DFT code (145 atoms): 25 s on one H200.", "PBEsol relaxation and search for lower states of the perfect supercell, in the DFT code (144 atoms): 44 s on 8 vCPUs (AMD EPYC).", "PBEsol relaxation and search for lower states, in the DFT code (145 atoms): 54 s on 8 vCPUs (AMD EPYC).", "PBEsol saddle search and search for lower states, in the DFT code (145 atoms): 60 s on 8 vCPUs (AMD EPYC)."]}